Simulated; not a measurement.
{"formula": "Ru2Ge3", "space_group": "P-4c2", "property": "surface energy and band edges", "of": {"face": "(1 0 0)", "terminations": ["half a plane of Ge, with Ge at 0.75 Å and 2 Ru at 1.62 Å beneath it as cut", "half a plane of Ge, with Ge at 0.25 Å and 2 Ru at 1.25 Å beneath it as cut"]}, "method": {"name": "r²SCAN on a slab, with HSE06 for the band edges that are marked so", "program": "dft", "known_error": "In our tests on ten faces, ionisation energies were on average 0.4 eV off in HSE06 and 0.8 in r²SCAN, and up to 1.1 and 1.7 too low (MgO), and seven faces' affinities 0.3 and 0.4 eV off on average, and up to 0.9 and 1.2; the surface energy is untested."}, "notes": ["The band edges given are the crystal's own.", "The surface stress is rough: in our test on one face of a metal, it went from 0.8 to 1.9 N/m with the mesh and the thickness.", "The cut leaves half of one plane on each side, and a face that ends in a whole plane can have very different values.", "The cut breaks 24.4 Ru–Ge (2.39 to 3.10 Å) bonds per nm², besides 7.5 Ru–Ru (3.09 to 3.10 Å) contacts, for the two new faces together.", "The slab's two sides differ, so its energy and stress are their means, and any pair of numbers is in the order of the terminations.", "The slab is bare and stoichiometric. A learned potential (PET-OMat) chose its cut and starting positions, from which r²SCAN relaxed it, with its middle held. A reconstruction may have been missed.", "The remaining notes are on the crystal's structure and ground state.", "A real form can lie above another if it is made at high pressure or temperature. DFT can also misrank two forms, as r²SCAN puts rutile above anatase, and hcp Co above bcc.", "In an intermetallic compound, boride, carbide or silicide of a transition metal, the gap in r²SCAN can be too wide as well as too narrow."], "caution": "Some of these results are doubtful; see the notes after them.", "structure": {"cell": {"a": 5.736, "c": 9.278}, "sites": [["Ru", "2a", 0, 0, 0.25], ["Ru", "2d", 0.5, 0.5, 0], ["Ru", "4i", 0, 0.5, 0.1233], ["Ge", "4e", 0.3265, 0.3265, 0.25], ["Ge", "8j", 0.1517, 0.2823, 0.9143]], "relaxed_in": "r²SCAN", "starting_structure": "a calculated one from the Materials Project", "slab": {"atoms": 120, "thickness_A": 17.2, "surface_cell": {"a": 10.91, "b": 10.91, "gamma": 63.5}}}, "values": {"mean_surface_energy_J_per_m2": 2.07, "ionisation_energy_eV": [4.55, 4.52], "electron_affinity_eV": [4.09, 4.06], "ionisation_energy_hse06_eV": [4.5, 4.46], "electron_affinity_hse06_eV": [3.73, 3.68], "work_function_eV": [4.79, 4.77], "mean_tensile_surface_stress_averaged_over_directions_N_per_m": 2.0, "outer_atoms_move_out_from_slab_middle_A": [{"Ge": {"least": -0.91, "greatest": -0.74}}, {"Ge": -0.39}]}, "ground_state": {"method": "r²SCAN", "program": "dft", "energy_above_hull_meV_per_atom": 6, "magnetic_order": "none"}, "notes_on_the_results": {"notes": ["Relaxing forms new Ru–Ge bonds of 2.50 Å in place of severed ones.", "It moves Ge atoms by up to 1.2 Å, so the values are of a face that has rearranged, and may no longer end as it was cut.", "The slab has no gap, because its faces have states of their own or charge passes between them. Moments or a larger reconstruction could open a gap and lower the energy.", "In the slab's middle the Fermi level lies 0.2 eV under the crystal's gap. In a thick crystal, charge would pass between the face and the inside and bend the bands, so the ionisation energy and the affinity may be too low by about as much.", "The band edges in HSE06 rest on its gap for the crystal, of 0.78 eV. In our tests on eight semiconductors of Ru or Ir, HSE06's gaps were 0.3 eV wider than measured on average, and r²SCAN's were the nearer in six.", "HSE06 was run on a mesh that is coarse for a slab with no gap, so its band edges are less sure.", "Another cut of this face gives 2.04 J/m², as the mean of its two sides.", "The remaining notes are on the crystal's structure and ground state.", "The crystal lies 6 meV per atom above another structure of this formula, one from the Materials Project in space group Pbcn."]}, "run_times": {"this_property": ["The learned potential PET-OMat, first guess at the structure, which DFT may not use (20 atoms): 8 s on 4 vCPUs (Intel Xeon).", "The learned potential PET-OMat, screening and relaxations of candidate slabs, 4 runs: from 91 s (at most 128 atoms, 1 face) to 5.9 min (at most 128 atoms, 13 faces) on 16 vCPUs (AMD EPYC), summing to 11 min.", "r²SCAN single point, 36 runs: from 23 s (80 atoms, 4 k-points, cell with vacuum) to 16 min (120 atoms, 25 k-points, cell with vacuum) on 16 vCPUs, summing to 2.2 h.", "r²SCAN single point, 5 runs: from 15 s (20 atoms, 100 k-points) to 16 min (60 atoms, 40 k-points, cell with vacuum) on 4 vCPUs (Intel Xeon), summing to 23 min.", "r²SCAN relaxation in a fixed cell (60 atoms, 8 k-points, cell with vacuum, 7 steps): 5.0 min on 4 vCPUs (Intel Xeon 6975P-C).", "r²SCAN relaxation in a fixed cell, 20 runs (cell with vacuum): from 32 s (40 atoms, 12 k-points, 7 steps) to 15 min (120 atoms, 16 k-points, 7 steps) on 16 vCPUs, summing to 81 min.", "HSE06 single point with band energies (20 atoms, 75 k-points, bands at 2 k-points): 2.0 min on 16 vCPUs (Intel Xeon).", "r²SCAN single point with band energies, 2 runs (20 atoms, bands at 1 k-point): 48 s (75 k-points) and 54 s (64 k-points) on 4 vCPUs (Intel Xeon).", "r²SCAN single point with band energies (120 atoms, 49 k-points, bands at 16 k-points, cell with vacuum): 8.0 min on 16 vCPUs (Intel Xeon).", "HSE06 single point, 7 runs (cell with vacuum): from 6.1 min (40 atoms, 12 k-points) to 33 min (60 atoms, 8 k-points) on 16 vCPUs, summing to 1.7 h.", "Together these used 92 vCPU-hours.", "These runs were for 7 cuts of its faces together."]}}